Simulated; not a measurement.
{"formula": "Sr2Pd2In3", "space_group": "C2/m", "property": "relaxed structure and formation energy", "method": {"name": "r²SCAN", "program": "dft", "known_error": "On alloys and other crystals with few anions or none in our tests, it missed measured formation enthalpies by 0.05 eV per atom and volumes by 1.5% on average. Its competing phases and elements may have used any of our builds. Put on one zero, their energies agreed within 0.13 meV per atom in nine of ten, but about one magnetic run in fifty ended in another state."}, "notes": ["A learned potential took the relaxation's first steps, and DFT finished it. No distortion of lower symmetry was looked for, except any that an order of spins or orbitals brings, so the crystal may be unstable against one.", "The hull is built from a list of measured and predicted phases of these elements, in the same method. Most of those were relaxed by a learned potential and then loosely by DFT, which in a few left the potential's cell as it was.", "In our tests the cohesive energies of 22 transition metals missed by 0.4 eV per atom on average, and a compound carries its elements' errors in proportion.", "The states at the Fermi level are averaged over about 0.1 eV.", "A label such as In1 counts that element's sites, in the structure's order.", "The formation energy is relative to fcc Sr (ferromagnetic in r²SCAN, unlike the real metal; the moments lower that metal by about 8 meV per Sr atom), fcc Pd (ferromagnetic in r²SCAN, unlike the real metal; the moments lower that metal by about 10 meV per Pd atom) and tetragonal In.", "Our list of phases has no other structure of this formula, so none was compared."], "structure": {"cell": {"a": 11.186, "b": 4.485, "c": 7.928, "beta": 117.32}, "sites": [["Sr", "4i", 0.3598, 0, 0.2268], ["Pd", "4i", 0.3714, 0, 0.7975], ["In", "2a", 0, 0, 0], ["In", "4i", 0.1427, 0, 0.4425]], "relaxed_in": "r²SCAN", "before_relaxation": {"source": "a calculated one from the Alexandria database", "space_group": "C2/m", "cell": {"a": 11.193, "b": 4.504, "c": 7.968, "beta": 116.43}, "sites": [["Sr", "4i", 0.3584, 0, 0.2247], ["Pd", "4i", 0.369, 0, 0.7961], ["In", "2a", 0, 0, 0], ["In", "4i", 0.1395, 0, 0.4431]]}}, "values": {"formation_energy_eV_per_atom": -0.674, "energy_above_hull_meV_per_atom": 33, "cohesive_energy_eV_per_atom": 3.39, "band_gap_eV": 0.0, "states_at_fermi_level_per_eV_per_atom": 0.45, "unenhanced_sommerfeld_coefficient_mJ_per_K2_per_mol_of_atoms": 1.06, "density_g_per_cm3": 6.88, "volume_Å3_per_atom": 25.24, "magnetic_order": "none", "dimensions_of_bonding": 3, "is_polar": false, "nearest_neighbours_Å": {"Pd–In": 2.75, "Sr–Pd": 3.1}, "neighbours": {"Sr": "4 Pd (1 at 3.10, 2 at 3.36 and 1 at 3.46 Å), 8 In at 3.46 to 3.65 Å and 3 Sr (2 at 3.99 and 1 at 4.02 Å)", "Pd": "5 In (2 at 2.75, 1 at 2.80 and 2 at 2.90 Å), 4 Sr (1 at 3.10, 2 at 3.36 and 1 at 3.46 Å) and 1 Pd at 3.18 Å", "In1": "4 Pd at 2.75 Å, 2 In at 3.12 Å and 6 Sr (2 at 3.58 and 4 at 3.65 Å) [icosahedron]", "In2": "3 Pd (1 at 2.80 and 2 at 2.90 Å), 3 In (2 at 3.10 and 1 at 3.12 Å) and 5 Sr (2 at 3.46, 1 at 3.55 and 2 at 3.61 Å)"}, "lowest_mixture_of_other_formulas": [{"formula": "SrPdIn2", "space_group": "Cmcm", "share_of_atoms": 0.571, "formation_energy_eV_per_atom": -0.697, "structure_is_from": "the Materials Project"}, {"formula": "SrPdIn", "space_group": "Pnma", "share_of_atoms": 0.429, "formation_energy_eV_per_atom": -0.72, "structure_is_from": "the Materials Project"}], "energy_above_that_mixture_meV_per_atom": 33}, "notes_on_the_results": {"notes": ["The relaxed crystal is itself among the listed phases, one from Alexandria.", "No lower state came from starting with parallel or opposed spins."]}, "run_times": {"relaxation_and_ground_state": ["The learned potential PET-MAD, first guess at the structure, which DFT may not use (7 atoms): 9 s on 4 vCPUs (AMD EPYC).", "r²SCAN single point, 8 runs (7 atoms): from 11 s (192 k-points, light settings) to 27 s (192 k-points, spin-polarised, light settings) on 4 vCPUs (AMD EPYC), summing to 2.3 min.", "r²SCAN single point, 5 runs: from 9 s (7 atoms, 525 k-points) to 17 s (14 atoms, 120 k-points, spin-polarised, light settings) on 16 vCPUs (AMD EPYC), summing to 62 s.", "r²SCAN relaxation, 2 runs (7 atoms): 13 s (240 k-points, 6 steps) and 15 s (525 k-points, 5 steps) on 16 vCPUs (AMD EPYC).", "r²SCAN single point with band energies (7 atoms, 240 k-points, bands at 346 k-points): 12 s on 16 vCPUs (AMD EPYC).", "Together these used 37 vCPU-minutes."]}}